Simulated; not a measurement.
{"formula": "RbLaHgS3", "space_group": "Cmcm", "property": "refractive index and optical absorption", "method": {"name": "r²SCAN+rVV10 by independent particles, moved to HSE06's gap, without excitons, local fields, phonons or spin–orbit coupling", "program": "dft", "known_error": "In our tests on 54 crystals with direct gaps over 1.2 eV, it missed the refractive index measured below the gap by 3% on average, while Abbe numbers were about a quarter too high, and absorption near the edge was often only half the measured."}, "notes": ["If p, d or f levels of Hg form a band edge, spin–orbit coupling mixes them, which can shrink the spread between polarisations. r²SCAN+rVV10 misplaces the f levels of La, so the transitions from or to them are unreliable.", "The onsets share the error of HSE06's gap. In our tests on 150 semiconductors to which it gave 1 to 4 eV, HSE06 missed the measured gap by 0.3 eV on average, and was up to about 1 eV too narrow in ionic ones.", "The remaining notes are on the crystal's structure and ground state.", "The gap in r²SCAN+rVV10 is typically 20 to 30% too narrow, by our tests."], "structure": {"cell": {"a": 4.292, "b": 14.435, "c": 11.075}, "sites": [["Rb", "4c", 0, 0.2603, 0.25], ["La", "4a", 0, 0, 0], ["Hg", "4c", 0, 0.5482, 0.25], ["S", "4c", 0, 0.9367, 0.25], ["S", "8f", 0, 0.3701, 0.5532]], "relaxed_in": "r²SCAN+rVV10", "starting_structure": "a calculated one from the Alexandria database"}, "values": {"refractive_index_at_long_wavelengths": 2.27, "electronic_permittivity": 5.16, "refractive_index_at_589_nm": 2.4, "refractive_index_at_589_nm_by_polarisation": {"along a": 2.42, "along b": 2.3, "along c": 2.48}, "birefringence_at_long_wavelengths": 0.155, "birefringence_at_589_nm": 0.177, "abbe_number": 11, "onset_of_direct_absorption_at_1_per_μm_eV": 2.87, "onset_above_band_gap_eV": 0.08, "onset_of_direct_absorption_at_10_per_μm_eV": 3.7, "direct_absorption_at_589_nm_per_μm": 0, "efficiency_of_an_ideal_solar_cell_0.5_μm_thick_by_direct_absorption_percent": 6.1}, "ground_state": {"method": "r²SCAN+rVV10", "program": "dft", "energy_above_hull_meV_per_atom": 16, "magnetic_order": "none"}, "notes_on_the_results": {"notes": ["Every transition is moved up by 0.63 eV, which makes the least direct gap 2.79 eV, as in HSE06. That is also its band gap.", "The transition across r²SCAN+rVV10's least direct gap, at Γ, is allowed: its Kane energy 2|p|²/m is 1.27 eV, as a mean over polarisations (0.00 along a, 3.8 along b and 0.00 along c). Another strong transition lies only 0.07 eV higher, and isn't counted.", "Some polarisation reaches 1 per μm at 2.81 eV, and at 3.03 eV all of them do, a spread of 0.22 eV. By axis, it is first reached at 2.88 eV along a, 2.81 eV along b and 3.03 eV along c.", "Up to 10 eV, the mean ε₂, smoothed by 0.1 eV, has peaks of 6.9 at 4.5 eV, 8.3 at 5.6 eV and 5.8 at 7.7 eV.", "Sunlight (AM1.5G) offers 3.2 mA/cm² above the band gap of 2.79 eV, of which a film 500 nm thick on a mirror, with no reflection at its front, absorbs 2.7. With only the radiative loss of a perfect absorber with that gap, a film's efficiency would be 6.1%."]}, "run_times": {"this_property": ["HSE06 single point with band energies (12 atoms, 24 k-points, bands at 4 k-points): 16 s on 16 vCPUs (Intel Xeon).", "r²SCAN+rVV10 single point with independent-particle optics (12 atoms, 81 k-points, 143 bands, k·p interpolation between the k-points): 71 s on 4 vCPUs (AMD EPYC).", "r²SCAN+rVV10 single point with independent-particle optics (12 atoms, 81 k-points, 1 k-point for the optics, 47 empty bands): 29 s on 4 vCPUs (AMD EPYC).", "Together these used 11 vCPU-minutes."]}}